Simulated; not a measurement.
{"title": "Si₂H₆(g) → SiH₃* + SiH₃*, at whichever two nearby dimer atoms give the lowest path (bare Ge and bare Ge) on Si(001)-2×1, with its top two layers of Ge", "sort": "dissociative adsorption", "process": "epitaxy on Si from the vapour, or its doping, pretreatment or contamination", "equation": "Si₂H₆(g) → SiH₃* + SiH₃*", "surface": "Si(001)-2×1, with its top two layers of Ge: rows of dimers, eight to a cell. It is clean. The site is whichever two nearby dimer atoms give the lowest path (Ge and Ge), which are bare. In the equation, * marks a group on the surface.", "molecules": ["disilane"], "series": [{"series": "dissociative adsorption, as the top layers change (reaction: Si₂H₆(g) → SiH₃* + SiH₃*; crystal: Si; face: (001)-2×1; cover of the other sites: none; site: whichever two nearby dimer atoms give the lowest path)", "what_changes": "the top layers", "here": "with its top two layers of Ge, at whichever two nearby dimer atoms give the lowest path (bare Ge and bare Ge)"}, {"series": "dissociative adsorption, as the reaction changes (crystal: Si; face: (001)-2×1; cover of the other sites: none; top layers: with its top two layers of Ge; at whichever two nearby dimer atoms give the lowest path (bare Ge and bare Ge))", "what_changes": "the reaction", "here": "Si₂H₆(g) → SiH₃* + SiH₃*"}], "method": {"slab": "The slab has 7 atomic layers, and was built at the bulk's r²SCAN+rVV10 lattice constants. Its lowest two layers are held, as is the underside's ending of H. The top's reconstruction and cover were chosen, and weren't tested against others. For this record DFT relaxed all but the 64 held atoms of the slab's 144 (Ge₃₂Si₈₀H₃₂), in a periodic cell of 15.37 by 15.37 Å at 90° (2.36 nm²) that is 27.5 Å high.", "dft": "Plane-wave PAW DFT in our DFT code, with a cutoff of 510 eV (around which the plane waves fade out), the single k-point (0.25, 0.25), Gaussian smearing of 0.02 eV and a dipole correction. Each gas is one molecule in a box, at the same cutoff. Structures were converged on r²SCAN+rVV10's own forces, to 0.03 eV/Å unless a doubt says otherwise, by our optimiser, in which a learned potential only chooses the next point. Each energy is then a single point with a search for lower electronic states, magnetic ones included. The values in HSE06-D3(BJ), rev-vdW-DF2 and RPBE are such single points on r²SCAN+rVV10's structures, and not those methods' own minima or saddles. RPBE has no dispersion term, so can put a state that dispersion binds, as it does a large adsorbed molecule, far too high.", "search": "Paths were searched with the potential PET-MAD (PET-MAD-S 1.6, learned from r²SCAN without spin), with D3(BJ) added. From 10 choices of reacting atoms it relaxed 112 poses with the bonds half made, tried to climb from 22 of them to saddles, and drove the bonds from 26 other starts, and found 10 paths, repeats included. The choices were of these sorts: the two halves go to the two atoms of one dimer; the two halves go to neighbouring atoms of two dimers in one row; the two halves go to facing atoms of two dimer rows; the two halves go to opposite ends of two neighbouring dimers. 6 of the lowest paths were then tried in DFT. The record gives one that runs downhill from the gas if there is one, and otherwise the lowest, preferring those without side reactions. Each saddle has a negative curvature in DFT, and was followed down on both sides. A lower path, or another reaction altogether, may exist. Any barrier between the gas and the path's start wasn't searched for in DFT.", "zero_point_terms": "They are harmonic, from the vibrations of 15 atoms at and around the reacting bonds, with all the others held. Each is for r²SCAN+rVV10's own states, and needn't suit a method whose value is between others.", "warnings": "The optimiser's points go through the program's interface for dynamics, which can warn of a trajectory's energy whenever the search jumps to an unrelated structure. A real change of electronic state at a given structure shows against its single point, and is then listed as a doubt."}, "known_errors": ["This sort of step missed our check against measurements. Against 3 measured activation energies of hydrides' and HCl's sticking on Si(001) and Ge(001), with zero-point terms added and the lowest of our mechanisms for each, r²SCAN+rVV10 was off by 0.33 eV on average (98% of their mean size), and too low in each. On the same structures the error was 0.26 eV (77%) in HSE06-D3(BJ), 0.21 eV (62%) in rev-vdW-DF2, 0.19 eV (57%) in RPBE. An apparent activation energy of sticking is only a rough measure of the saddle's energy from the gas.", "In 94 random steps of this kind, a second search with two to four times the tries found a path more than 0.1 eV lower, or one with no barrier, in 6, where barriers averaged 1.0 eV. Six slower ones hadn't ended, and neither search can find a mechanism that wasn't among its routes.", "On our structures, mostly of non-metals, VASP's single points repeated 133 of r²SCAN+rVV10's barriers to 0.008 eV on average (1% of their mean size), and 159 reaction energies to 0.012 eV (1%). A finer k-mesh moved such values by under 0.01 eV on average (under 1%), and by 0.17 eV at most.", "Energies are electronic ones, extrapolated to no smearing, with no zero-point, thermal or entropy terms and no spin–orbit coupling. They hold for this slab and coverage, and the slab's size wasn't varied for this case."], "reacting_bonds": {"site_and_mechanism": "the two halves go to neighbouring atoms of two dimers in one row", "bonds_to_form": ["Si145–Ge15", "Si146–Ge11"], "bonds_to_break": ["Si145–Si146"]}, "outcome": "One saddle was found on the path.", "values": [{"quantity": "barrier", "definition": "The energy of the saddle less that of the path's start.", "eV": {"r²SCAN+rVV10": 0.9, "HSE06-D3(BJ)": 0.96, "rev-vdW-DF2": 1.01, "RPBE": 0.95}, "agreement": "The slab's 3 methods with dispersion span 0.11 eV, or 12% of r²SCAN+rVV10's value.", "zero_point_term_to_add_eV": {"r²SCAN+rVV10": -0.03}}, {"quantity": "saddle's energy from the gas", "definition": "The energy of the saddle less that of the reactants apart. It's negative where the saddle lies below the gas's level.", "eV": {"r²SCAN+rVV10": 0.35, "HSE06-D3(BJ)": 0.22, "rev-vdW-DF2": 0.54, "RPBE": 1.17}, "agreement": "The slab's 3 methods with dispersion agree on the sign, and span 0.32 eV, or 91% of r²SCAN+rVV10's value. RPBE, without dispersion, has the same sign as r²SCAN+rVV10.", "zero_point_term_to_add_eV": {"r²SCAN+rVV10": -0.02}}, {"quantity": "reverse barrier", "definition": "The energy of the saddle less that of the path's end.", "eV": {"r²SCAN+rVV10": 2.05, "HSE06-D3(BJ)": 2.07, "rev-vdW-DF2": 1.91, "RPBE": 1.87}, "agreement": "The slab's 3 methods with dispersion span 0.16 eV, or 8% of r²SCAN+rVV10's value.", "zero_point_term_to_add_eV": {"r²SCAN+rVV10": -0.06}}, {"quantity": "largest rise", "definition": "Each method's own largest rise from one state to a later one, between the reactants and the products, among the states that it calculated. In r²SCAN+rVV10 it's from the path's start to the saddle.", "eV": {"r²SCAN+rVV10": 0.9, "HSE06-D3(BJ)": 0.96, "rev-vdW-DF2": 1.01, "RPBE": 1.17}, "agreement": "The slab's 3 methods with dispersion span 0.11 eV, or 12% of r²SCAN+rVV10's value.", "zero_point_term_to_add_eV": {"r²SCAN+rVV10": -0.03}}, {"quantity": "adsorption energy", "definition": "The energy of the path's start less that of the reactants apart. It's negative where the gas binds, before it reacts. Only places near the reacting sites were searched.", "eV": {"r²SCAN+rVV10": -0.55, "HSE06-D3(BJ)": -0.74, "rev-vdW-DF2": -0.48, "RPBE": 0.22}, "agreement": "The slab's 3 methods with dispersion agree on the sign, and span 0.26 eV, or 47% of r²SCAN+rVV10's value. RPBE, without dispersion, has the opposite sign to r²SCAN+rVV10.", "zero_point_term_to_add_eV": {"r²SCAN+rVV10": 0.01}}, {"quantity": "reaction energy", "definition": "The energy of the path's end less that of the reactants apart. It's negative where the step releases energy. The product is the minimum in which this path ends, and may not be the lowest.", "eV": {"r²SCAN+rVV10": -1.7, "HSE06-D3(BJ)": -1.85, "rev-vdW-DF2": -1.37, "RPBE": -0.7}, "agreement": "The slab's 3 methods with dispersion agree on the sign, and span 0.48 eV, or 28% of r²SCAN+rVV10's value. RPBE, without dispersion, has the same sign as r²SCAN+rVV10.", "zero_point_term_to_add_eV": {"r²SCAN+rVV10": 0.04}}, {"quantity": "reaction energy to the lowest product found", "definition": "The same equation's energy, to the lowest product of a separate search over sites and conformers, which a learned potential proposed and DFT relaxed. No path to that product was calculated. This case's series take this value. Its route or site, before it relaxed: the two halves go to the two atoms of one dimer. In it Ge11 is bonded to Si146, Ge27, Ge23 and Ge12; Ge12 is bonded to Si145, Ge24, Ge28 and Ge11; Si145 is bonded to H150, H151, H152 and Ge12; Si146 is bonded to H147, H149, H148 and Ge11.", "eV": {"r²SCAN+rVV10": -1.95, "HSE06-D3(BJ)": -2.12, "rev-vdW-DF2": -1.6, "RPBE": -0.98}, "agreement": "The slab's 3 methods with dispersion agree on the sign, and span 0.52 eV, or 27% of r²SCAN+rVV10's value. RPBE, without dispersion, has the same sign as r²SCAN+rVV10."}], "rate_constants": {"about": "log₁₀ of rates in s⁻¹ over one saddle at one site, by harmonic transition-state theory. Each takes its method's energies, and r²SCAN+rVV10's quantum vibrations of the atoms that the zero-point terms cover, with those under 50 cm⁻¹ raised to that. The spread is that of the methods with dispersion. It isn't the whole error, since tunnelling, other paths, anharmonic motion and the other atoms' entropy are left out. None is given where a barrier is too low for the theory, or from a molecule that the method binds by under 3kT. They haven't been checked against measurements, and aren't rates of growth or etching.", "tables": [{"of": "From the gas over the saddle. It's for a free site and an ideal gas at 1 Torr, and holds while adsorbed molecules mostly desorb again. None is given where they would mostly fill the site.", "rates": [{"celsius": 400, "log10_per_second": {"r²SCAN+rVV10": -1.6, "HSE06-D3(BJ)": -0.7, "rev-vdW-DF2": -3.0, "RPBE": -7.7}, "spread_in_decades": 2.3}, {"celsius": 600, "log10_per_second": {"r²SCAN+rVV10": -0.9, "HSE06-D3(BJ)": -0.1, "rev-vdW-DF2": -1.9, "RPBE": -5.6}, "spread_in_decades": 1.8}, {"celsius": 800, "log10_per_second": {"r²SCAN+rVV10": -0.4, "HSE06-D3(BJ)": 0.2, "rev-vdW-DF2": -1.3, "RPBE": -4.2}, "spread_in_decades": 1.5}, {"celsius": 1000, "log10_per_second": {"r²SCAN+rVV10": 0.0, "HSE06-D3(BJ)": 0.5, "rev-vdW-DF2": -0.7, "RPBE": -3.2}, "spread_in_decades": 1.2}]}, {"of": "From the path's start over the saddle. The molecule can desorb instead, so this doesn't rank gases by how readily they react.", "rates": [{"celsius": 400, "log10_per_second": {"r²SCAN+rVV10": 5.1, "HSE06-D3(BJ)": 4.7, "rev-vdW-DF2": 4.3, "RPBE": null}, "spread_in_decades": 0.8}, {"celsius": 600, "log10_per_second": {"r²SCAN+rVV10": 6.6, "HSE06-D3(BJ)": 6.3, "rev-vdW-DF2": 6.0, "RPBE": null}, "spread_in_decades": 0.6}, {"celsius": 800, "log10_per_second": {"r²SCAN+rVV10": 7.5, "HSE06-D3(BJ)": 7.3, "rev-vdW-DF2": 7.0, "RPBE": null}, "spread_in_decades": 0.5}, {"celsius": 1000, "log10_per_second": {"r²SCAN+rVV10": 8.2, "HSE06-D3(BJ)": 7.9, "rev-vdW-DF2": 7.7, "RPBE": null}, "spread_in_decades": 0.5}]}, {"of": "Backwards from the path's end over the saddle.", "rates": [{"celsius": 400, "log10_per_second": {"r²SCAN+rVV10": -2.9, "HSE06-D3(BJ)": -3.1, "rev-vdW-DF2": -1.9, "RPBE": -1.6}, "spread_in_decades": 1.2}, {"celsius": 600, "log10_per_second": {"r²SCAN+rVV10": 0.5, "HSE06-D3(BJ)": 0.3, "rev-vdW-DF2": 1.3, "RPBE": 1.5}, "spread_in_decades": 1.0}, {"celsius": 800, "log10_per_second": {"r²SCAN+rVV10": 2.6, "HSE06-D3(BJ)": 2.5, "rev-vdW-DF2": 3.3, "RPBE": 3.5}, "spread_in_decades": 0.8}, {"celsius": 1000, "log10_per_second": {"r²SCAN+rVV10": 4.1, "HSE06-D3(BJ)": 4.0, "rev-vdW-DF2": 4.6, "RPBE": 4.8}, "spread_in_decades": 0.6}]}]}, "states": {"about": "All of these are r²SCAN+rVV10's, unless a key names another method. An atom's number is its place in the cell, and a bonded neighbour is any atom within about 1.3 times the sum of the covalent radii, which at a saddle can be a mere contact. Energies count from the surface before the step, with any arriving gas far away. An imaginary wavenumber is from DFT's curvature along a direction that the optimiser's model gave, so its size is a lower limit. Stiff vibrations are the harmonic ones above 1300 cm⁻¹, of the atoms around the reacting bonds alone. Bader's charges are left out where their basins were doubtful, and on a slab with covalent bonds between like atoms, where their signs can mislead. Löwdin's are on another scale, and are too positive by the electrons that their orbitals miss, as their mean shows. A slab's gap and edges are those of the whole thin slab at its k-points, surface states and underside included, so they aren't the material's own. Those points omit Γ, so they can overstate even the slab's gap, and serve only to compare states. Where a molecule has no bound empty level, its LUMO is a state of its box. The dipole is the whole cell's, and is positive where its positive end is on top.", "in_order": [{"state": "the surface before the step", "is": "a minimum", "bonded_neighbours_Å": {"Ge11": "Ge27 2.40, Ge23 2.40, Ge12 2.52", "Ge15": "Ge31 2.50, Ge27 2.50, Ge16 2.52"}, "loewdin_charges_e": {"Ge11": 0.23, "Ge15": -0.08, "mean of all atoms": 0.04}, "gap_eV": {"r²SCAN+rVV10": 0.76, "HSE06-D3(BJ)": 1.14}, "band_edges_from_the_vacuum_eV": {"r²SCAN+rVV10": {"highest_filled": -5.04, "lowest_empty": -4.28}, "HSE06-D3(BJ)": {"highest_filled": -5.16, "lowest_empty": -4.02}}, "dipole_e_Å": 0.0}, {"state": "the arriving gas", "is": "a molecule of Si₂H₆", "lengths_Å": {"Si145–Si146": 2.34}, "stiff_vibrations_per_cm": [2209, 2214, 2215, 2216, 2224, 2225], "bonded_neighbours_Å": {"Si145": "H150 1.48, H151 1.48, H152 1.48, Si146 2.34", "Si146": "H149 1.48, H148 1.48, H147 1.48, Si145 2.34"}, "loewdin_charges_e": {"Si145": 0.4, "Si146": 0.4, "mean of all atoms": 0.05}, "homo_lumo_gap_eV": {"r²SCAN+rVV10": 7.19, "HSE06-D3(BJ)": 7.45}}, {"state": "the path's start", "is": "a minimum", "energy_eV": -0.55, "lengths_Å": {"Si145–Ge15": 4.08, "Si146–Ge11": 3.31, "Si145–Si146": 2.34}, "stiff_vibrations_per_cm": [1912, 2202, 2212, 2219, 2221, 2244], "bonded_neighbours_Å": {"Ge11": "H149 1.95, Ge23 2.42, Ge27 2.42, Ge12 2.55", "Ge15": "Ge27 2.49, Ge31 2.50, Ge16 2.51", "Si145": "H152 1.48, H150 1.48, H151 1.48, Si146 2.34", "Si146": "H148 1.48, H147 1.48, H149 1.53, Si145 2.34"}, "loewdin_charges_e": {"Ge11": 0.2, "Ge15": -0.12, "Si145": 0.39, "Si146": 0.47, "mean of all atoms": 0.04}, "gap_eV": {"r²SCAN+rVV10": 0.78, "HSE06-D3(BJ)": 1.16}, "dipole_e_Å": 0.25, "other_bonds_since_the_reactants": "Ge11–H149 formed"}, {"state": "the saddle", "is": "a saddle", "energy_eV": 0.35, "lengths_Å": {"Si145–Ge15": 2.51, "Si146–Ge11": 2.69, "Si145–Si146": 2.47}, "angles_deg": {"Si146–Si145–Ge15": 90, "Si145–Si146–Ge11": 119}, "imaginary_wavenumber_per_cm": 125, "stiff_vibrations_per_cm": [1427, 1874, 2084, 2159, 2194, 2209], "bonded_neighbours_Å": {"Ge11": "H149 1.69, Ge27 2.45, Ge23 2.45, Ge12 2.56, Si146 2.69", "Ge15": "Ge27 2.43, Ge31 2.43, Ge16 2.47, Si145 2.51", "Si145": "H150 1.48, H151 1.50, H152 1.54, Si146 2.47, Ge15 2.51", "Si146": "H147 1.49, H148 1.49, H149 1.72, Si145 2.47, Ge11 2.69"}, "loewdin_charges_e": {"Ge11": 0.12, "Ge15": -0.04, "Si145": 0.41, "Si146": 0.3, "mean of all atoms": 0.04}, "gap_eV": {"r²SCAN+rVV10": 0.73, "HSE06-D3(BJ)": 1.1}, "dipole_e_Å": -0.1, "other_bonds_since_the_reactants": "Ge11–H149 formed"}, {"state": "the path's end", "is": "a minimum", "energy_eV": -1.7, "lengths_Å": {"Si145–Ge15": 2.37, "Si146–Ge11": 2.39, "Si145–Si146": 4.19}, "stiff_vibrations_per_cm": [2186, 2202, 2206, 2208, 2221, 2228], "bonded_neighbours_Å": {"Ge11": "Si146 2.39, Ge27 2.42, Ge23 2.43, Ge12 2.58", "Ge15": "Si145 2.37, Ge31 2.42, Ge27 2.42, Ge16 2.48", "Si145": "H150 1.48, H152 1.48, H151 1.48, Ge15 2.37", "Si146": "H149 1.49, H147 1.49, H148 1.49, Ge11 2.39"}, "loewdin_charges_e": {"Ge11": -0.05, "Ge15": -0.03, "Si145": 0.45, "Si146": 0.41, "mean of all atoms": 0.04}, "gap_eV": {"r²SCAN+rVV10": 0.74, "HSE06-D3(BJ)": 1.11}, "dipole_e_Å": 0.04}]}, "structures": {"about": "Positions in Å of the reacting groups and the atoms that hold them, with the vacuum along +z. The slab is periodic in its plane, so two bonded atoms may be printed a cell apart. The minima and saddles are r²SCAN+rVV10's.", "the path's start": "Ge11 8.61 7.69 14.78; Ge12 11.04 7.69 15.54; Ge15 8.20 11.51 15.52; Ge16 10.56 11.53 14.67; Ge23 7.75 5.63 13.84; Ge27 7.76 9.74 13.82; Ge31 7.74 13.31 13.85; Si145 5.52 9.55 17.90; Si146 6.72 7.58 17.50; H147 7.37 7.05 18.72; H148 5.97 6.50 16.82; H149 7.89 7.93 16.58; H150 6.38 10.45 18.70; H151 5.14 10.23 16.63; H152 4.30 9.21 18.68", "the saddle": "Ge11 8.53 7.68 15.01; Ge12 11.03 7.64 15.59; Ge15 8.30 11.53 15.20; Ge16 10.70 11.49 14.60; Ge23 7.77 5.67 13.82; Ge27 7.74 9.64 13.79; Ge31 7.72 13.43 13.79; Si145 7.92 11.18 17.66; Si146 7.52 8.78 17.24; H147 7.97 8.08 18.48; H148 6.03 8.68 17.15; H149 7.63 7.29 16.39; H150 9.30 11.26 18.21; H151 7.25 12.51 17.81; H152 7.10 10.45 18.75", "the path's end": "Ge11 8.41 7.65 15.18; Ge12 10.96 7.65 15.57; Ge15 8.32 11.51 15.09; Ge16 10.75 11.50 14.63; Ge23 7.78 5.71 13.84; Ge27 7.74 9.53 13.81; Ge31 7.72 13.45 13.76; Si145 7.72 11.79 17.36; Si146 7.12 7.65 17.19; H147 7.99 7.60 18.39; H148 6.29 8.88 17.27; H149 6.21 6.48 17.21; H150 8.29 10.71 18.20; H151 8.24 13.10 17.81; H152 6.24 11.78 17.48"}, "run_times": ["relaxations with the learned potential PET-MAD and D3(BJ) (144 atoms): 44 s on 8 vCPUs (AMD EPYC).", "r²SCAN+rVV10 relaxation in our DFT code, with the learned potential PET-MAD choosing the steps, 11 runs (144 to 154 atoms): 75 to 451 s each on 16 vCPUs (AMD EPYC, Intel Xeon, Intel Xeon 6975P-C).", "r²SCAN+rVV10 single point in our DFT code, with a search for lower electronic states, 12 runs (144 to 152 atoms): 135 to 546 s each on 16 vCPUs (AMD EPYC, Intel Xeon, Intel Xeon Platinum 8488C).", "search for the step's paths with the learned potential PET-MAD and D3(BJ) (152 atoms): 10,713 s on 16 vCPUs (AMD EPYC).", "r²SCAN+rVV10 relaxation of a molecule in our DFT code, with the learned potential PET-MAD choosing the steps (8 atoms): 16 s on 8 vCPUs (AMD EPYC).", "r²SCAN+rVV10 single point of a molecule in our DFT code, with a search for lower electronic states (8 atoms): 25 s on 8 vCPUs (AMD EPYC).", "r²SCAN+rVV10 search for saddles and their ends in our DFT code, with the learned potential PET-MAD choosing the steps (152 atoms): 4,176 s on 16 vCPUs (Intel Xeon).", "rev-vdW-DF2 single point of a molecule in our DFT code, with a search for lower electronic states (8 atoms): 11 s on 8 vCPUs (AMD EPYC).", "RPBE single point of a molecule in our DFT code, with a search for lower electronic states (8 atoms): 6 s on 8 vCPUs (AMD EPYC).", "HSE06-D3(BJ) single point of a molecule in our DFT code, with a search for lower electronic states (8 atoms): 13 s on 8 vCPUs (AMD EPYC).", "rev-vdW-DF2 single point in our DFT code, with a search for lower electronic states, 2 runs (144 to 152 atoms): 121 to 140 s each on 16 vCPUs (AMD EPYC, Intel Xeon 6975P-C).", "RPBE single point in our DFT code, with a search for lower electronic states, 2 runs (144 to 152 atoms): 107 to 148 s each on 16 vCPUs (AMD EPYC, Intel Xeon).", "HSE06-D3(BJ) single point in our DFT code, with a search for lower electronic states (144 atoms): 22 s on one H200.", "rev-vdW-DF2 single points on 3 structures in our DFT code, with a search for lower electronic states (152 atoms): 454 s on 16 vCPUs (AMD EPYC).", "RPBE single points on 3 structures in our DFT code, with a search for lower electronic states (152 atoms): 407 s on 16 vCPUs (AMD EPYC).", "HSE06-D3(BJ) single points on 3 structures in our DFT code, with a search for lower electronic states (152 atoms): 83 s on one H200.", "r²SCAN+rVV10 force constants by finite differences in our DFT code, 4 runs (144 to 152 atoms): 1,165 to 3,065 s each on 16 vCPUs (AMD EPYC, Intel Xeon).", "r²SCAN+rVV10 force constants by finite differences in our DFT code (8 atoms): 80 s on 8 vCPUs (AMD EPYC).", "search for the lowest product with the learned potential PET-MAD and D3(BJ) (152 atoms): 426 s on 16 vCPUs (AMD EPYC).", "HSE06-D3(BJ) single point in our DFT code, with a search for lower electronic states (152 atoms): 743 s on 16 vCPUs (AMD EPYC 9R45)."]}